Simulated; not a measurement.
{"material": "Bi(0001) on TiO₂(101) (anatase structure)", "family": "metal films on oxides and halides", "design": {"metal": "Bi(0001)", "substrate": "anatase(101)"}, "interface": "Bi(0001) on TiO₂(101) (anatase structure)", "metal_structure": "α-arsenic", "model": "A clean film on a clean face, at 0 K. It is strained to a common cell with at least six of its atoms to a layer, and never to a smaller one or a multiple of that, even where the two lattices match, so it usually meets the face at many different sites. The work of adhesion is the work to part them, or twice the metal's surface energy if that is less. The contact angle follows from it by the Young–Dupré equation.", "method": "r²SCAN+rVV10 with PAW at 450 eV, in the DFT code. The learned potential PET-MAD searched for the face's reconstruction and the film's placing, and DFT relaxed the lowest that it found, with the ceramic's lower half held and the film's outer layers rigid. There is no dipole correction. Each material's crystal and surface energy, and an insulator's band edges, were calculated once beforehand, and aren't among this design's timed runs.", "check_against_measurements": {"summary": "The work of adhesion was compared with published wetting, mostly read at second hand (Harding 1970, Ogino 1973, Li 1992, Gladkikh 2015, and others). Nearly all is of liquid drops, whose works were divided by 0.78, the median ratio of the liquids' measured tensions to the calculated surface energies. On 46 pairs, changes were 0.73 J/m² off, against 0.84 for predicting none, but changes of substrate alone were no better than predicting none, and Fe, Co and Ni on silica came out about 1 J/m² too low. So the least change is supported only for a change of metal. A single contact angle, fitted to all pairs, does better, at 0.60. Pairs that reacted in the laboratory were left out, though some are allowed here, such as Ti on MgO. The angle was not scored, and the height and the barrier are unchecked. Three pairs that were found later, on Y₂O₃ and BaTiO₃, were missed by 0.4 to 0.6 J/m², and leave those figures nearly as they are. Only 16 of the listed crystals were compared, so the rest are unchecked, as are films of Sb, Bi and compounds.", "properties": {"work of adhesion": {"bar": "missed, with an error in a change of 0.73 J/m² where at most 0.45 was allowed, and 73% of signs right where 80% were needed", "least_change_taken_as_resolved": "0.8 J/m²"}}, "failed": {"a work of adhesion's change between two substrates": "an error in a change of 0.68 J/m², against a bar of 0.45 and 0.60 for predicting no change"}}, "known_limit": "The work to part is the strained film's, while the metal's surface energy is the unstrained one. The contact angle, the cap on the work of adhesion and any interface energy therefore mix the two, and may be biased where the strain changes the film's area by over 5%, as it does in this cell. The size of that bias wasn't calculated.", "warnings": ["To fit the cell, the film is strained by over 7% in one direction, far more than a thick film would hold. The work to part is that strained film's, while the metal's surface energy, which sets the contact angle and caps the work of adhesion, is the unstrained one.", "A barrier below about 1 eV may be no barrier at all, since r²SCAN's Fermi level stops near its own conduction edge, which lies up to 0.8 eV below HSE06's.", "There is no Hubbard U, and no spin unless the metal is a magnet, so electrons that pass to the oxide's cations are poorly described.", "There is no spin–orbit coupling, which weakens the bonds of metallic bismuth, and lowers the conduction edge of a compound of lead or bismuth."], "work_of_adhesion_J_per_m2": 0.39, "work_to_part_J_per_m2": 0.39, "work_to_part_before_sides_relax_J_per_m2": 0.42, "work_to_part_by_PET_MAD_J_per_m2": 0.19, "given_back_as_sides_relax_J_per_m2": {"film": 0.01, "ceramic": 0.03}, "contact_angle_degrees": 76, "metal_surface_energy_J_per_m2": 0.31, "ceramic_surface_energy_mean_of_both_faces_J_per_m2": 0.91, "first_layer_above_highest_ceramic_atom_angstrom": 2.43, "first_layer_to_nearest_ceramic_atom": {"Bi–O": {"least_angstrom": 2.96, "mean_angstrom": 3.19, "film_atoms": 6, "film_atoms_near_the_least": 4, "near_means_within_angstrom": 0.35}, "Bi–Ti": {"least_angstrom": 3.38, "mean_angstrom": 3.73, "film_atoms": 6, "film_atoms_near_the_least": 3, "near_means_within_angstrom": 0.35}}, "in_the_top_angstrom_of_a_cell_of_the_bare_face": "2 O and 1 Ti", "area_angstrom2": 96.7, "film_principal_strains": [0.0073, -0.0956], "angle_as_laid_between_film_shortest_in_plane_bond_and_face_shortest_repeat_degrees": 11.8, "k_mesh": [4, 2, 1], "electron_barrier_with_HSE06_edges_eV": 0.3, "ceramic_HSE06_gap_on_its_mesh_eV": 3.67, "barrier_range_over_the_middle_atoms_eV": 0.3, "barrier_definition": "The bulk's HSE06 conduction edge, lined up on the electrostatic potential at the slab's middle atoms, less the slab's r²SCAN+rVV10 Fermi level. The range is the span of those atoms' line-ups. That span is between single sites of a thin, relaxed slab, and isn't the mean's error. In 173 test designs the innermost atoms alone moved the mean by at most about 0.25 eV.", "bulk_HSE06_and_r2SCAN_edges_seconds_on_16_CPUs": 140, "crystals": ["Bi is indexed in R-3m, with a = 4.521 Å, c = 12.034 Å, as DFT relaxed it. It started from the Crystallography Open Database's entry 9009658, which PET-MAD relaxed first."], "structure_relaxed_by_PET_MAD": {"cell_angstrom": [[2.85, -7.086, 0.0], [12.227, 3.543, 0.0], [0.0, 0.0, 33.305]], "elements": ["O", "O", "O", "O", "O", "Ti", "Ti", "Ti", "Ti", "Ti", "O", "O", "O", "O", "O", "O", "O", "O", "O", "O", "Ti", "Ti", "Ti", "Ti", "Ti", "O", "O", "O", "O", "O", "O", "O", "O", "O", "O", "Ti", "Ti", "Ti", "Ti", "Ti", "O", "O", "O", "O", "O", "O", "O", "O", "O", "O", "Ti", "Ti", "Ti", "Ti", "Ti", "O", "O", "O", "O", "O", "O", "O", "O", "O", "O", "Ti", "Ti", "Ti", "Ti", "Ti", "O", "O", "O", "O", "O", "O", "O", "O", "O", "O", "Ti", "Ti", "Ti", "Ti", "Ti", "O", "O", "O", "O", "O", "Bi", "Bi", "Bi", "Bi", "Bi", "Bi", "Bi", "Bi", "Bi", "Bi", "Bi", "Bi", "Bi", "Bi", "Bi", "Bi", "Bi", "Bi", "Bi", "Bi", "Bi", "Bi", "Bi", "Bi", "Bi", "Bi", "Bi", "Bi", "Bi", "Bi", "Bi", "Bi", "Bi", "Bi", "Bi", "Bi"], "positions_angstrom": [[9.62, -1.533, 5.5], [4.159, -1.533, 5.5], [10.925, 2.01, 5.5], [8.315, -5.076, 5.5], [2.854, -5.076, 5.5], [8.11, -0.976, 6.312], [2.649, -0.976, 6.312], [9.415, 2.567, 6.312], [6.805, -4.518, 6.312], [13.571, -0.976, 6.312], [6.968, -2.567, 6.119], [1.507, -2.567, 6.119], [8.273, 0.976, 6.119], [5.663, -6.11, 6.119], [12.429, -2.567, 6.119], [6.27, -0.298, 6.902], [0.809, -0.298, 6.902], [10.425, -3.84, 6.902], [4.964, -3.84, 6.902], [11.731, -0.298, 6.902], [5.271, -1.941, 6.95], [12.037, 1.602, 6.95], [6.576, 1.602, 6.95], [3.965, -5.484, 6.95], [10.732, -1.941, 6.95], [8.954, -1.286, 7.853], [3.493, -1.286, 7.853], [10.259, 2.257, 7.853], [7.648, -4.829, 7.853], [2.187, -4.829, 7.853], [5.6, -2.063, 8.957], [12.366, 1.48, 8.957], [6.906, 1.48, 8.957], [4.295, -5.606, 8.957], [11.061, -2.063, 8.957], [9.377, -1.443, 9.723], [3.916, -1.443, 9.723], [10.682, 2.1, 9.723], [8.071, -4.986, 9.723], [2.61, -4.986, 9.723], [8.376, -3.086, 9.87], [2.915, -3.086, 9.87], [9.681, 0.457, 9.87], [4.22, 0.457, 9.87], [13.836, -3.086, 9.87], [7.625, -0.798, 10.412], [2.164, -0.796, 10.4], [11.78, -4.341, 10.407], [6.32, -4.339, 10.407], [13.086, -0.797, 10.402], [6.585, -2.427, 10.498], [1.129, -2.427, 10.486], [7.891, 1.114, 10.497], [5.284, -5.969, 10.491], [12.05, -2.429, 10.489], [4.952, -1.828, 11.35], [11.718, 1.718, 11.344], [6.255, 1.714, 11.347], [3.648, -5.369, 11.348], [10.411, -1.826, 11.344], [7.057, -2.609, 12.441], [1.603, -2.593, 12.416], [8.36, 0.944, 12.438], [5.757, -6.147, 12.426], [12.518, -2.594, 12.421], [5.331, -1.974, 13.367], [12.09, 1.573, 13.345], [6.629, 1.578, 13.36], [4.023, -5.52, 13.354], [10.779, -1.96, 13.345], [5.63, -0.068, 13.415], [0.169, -0.066, 13.411], [9.774, -3.604, 13.403], [4.331, -3.612, 13.421], [11.08, -0.058, 13.4], [9.066, -1.326, 14.163], [3.608, -1.337, 14.175], [10.374, 2.22, 14.15], [7.758, -4.878, 14.178], [2.304, -4.874, 14.151], [7.945, -2.93, 13.943], [2.483, -2.932, 13.911], [9.243, 0.62, 13.942], [3.791, 0.61, 13.923], [13.396, -2.926, 13.92], [6.435, -2.369, 14.825], [13.196, 1.146, 14.799], [7.731, 1.183, 14.818], [5.129, -5.936, 14.811], [11.883, -2.374, 14.799], [13.593, -1.927, 17.538], [12.936, -6.112, 17.449], [17.562, -0.735, 17.53], [17.013, -4.832, 17.578], [21.634, 0.395, 17.427], [21.001, -3.724, 17.47], [15.987, -2.559, 19.305], [15.358, -6.721, 19.189], [20.037, -1.402, 19.186], [19.448, -5.524, 19.285], [11.879, -3.796, 19.09], [23.487, -4.377, 19.114], [13.993, -4.744, 22.181], [10.53, -1.792, 22.181], [18.069, -3.564, 22.181], [14.606, -0.611, 22.181], [22.145, -2.382, 22.181], [18.682, 0.57, 22.181], [13.043, -2.382, 23.794], [12.431, -6.516, 23.794], [17.119, -1.202, 23.794], [16.506, -5.335, 23.794], [21.194, -0.021, 23.794], [20.582, -4.154, 23.794], [15.556, -2.973, 26.192], [14.943, -7.106, 26.192], [19.632, -1.792, 26.192], [19.019, -5.925, 26.192], [11.48, -4.154, 26.192], [23.095, -4.744, 26.192], [13.993, -4.744, 27.805], [10.53, -1.792, 27.805], [18.069, -3.564, 27.805], [14.606, -0.611, 27.805], [22.145, -2.382, 27.805], [18.682, 0.57, 27.805]]}, "structure_relaxed_by_DFT": {"cell_angstrom": [[2.85, -7.086, 0.0], [12.227, 3.543, 0.0], [0.0, 0.0, 33.305]], "elements": ["O", "O", "O", "O", "O", "Ti", "Ti", "Ti", "Ti", "Ti", "O", "O", "O", "O", "O", "O", "O", "O", "O", "O", "Ti", "Ti", "Ti", "Ti", "Ti", "O", "O", "O", "O", "O", "O", "O", "O", "O", "O", "Ti", "Ti", "Ti", "Ti", "Ti", "O", "O", "O", "O", "O", "O", "O", "O", "O", "O", "Ti", "Ti", "Ti", "Ti", "Ti", "O", "O", "O", "O", "O", "O", "O", "O", "O", "O", "Ti", "Ti", "Ti", "Ti", "Ti", "O", "O", "O", "O", "O", "O", "O", "O", "O", "O", "Ti", "Ti", "Ti", "Ti", "Ti", "O", "O", "O", "O", "O", "Bi", "Bi", "Bi", "Bi", "Bi", "Bi", "Bi", "Bi", "Bi", "Bi", "Bi", "Bi", "Bi", "Bi", "Bi", "Bi", "Bi", "Bi", "Bi", "Bi", "Bi", "Bi", "Bi", "Bi", "Bi", "Bi", "Bi", "Bi", "Bi", "Bi", "Bi", "Bi", "Bi", "Bi", "Bi", "Bi"], "positions_angstrom": [[9.62, -1.533, 5.5], [4.159, -1.533, 5.5], [10.925, 2.01, 5.5], [8.315, -5.076, 5.5], [2.854, -5.076, 5.5], [8.11, -0.976, 6.312], [2.649, -0.976, 6.312], [9.415, 2.567, 6.312], [6.805, -4.518, 6.312], [13.571, -0.976, 6.312], [6.968, -2.567, 6.119], [1.507, -2.567, 6.119], [8.273, 0.976, 6.119], [5.663, -6.11, 6.119], [12.429, -2.567, 6.119], [6.27, -0.298, 6.902], [0.809, -0.298, 6.902], [10.425, -3.84, 6.902], [4.964, -3.84, 6.902], [11.731, -0.298, 6.902], [5.271, -1.941, 6.95], [12.037, 1.602, 6.95], [6.576, 1.602, 6.95], [3.965, -5.484, 6.95], [10.732, -1.941, 6.95], [8.954, -1.286, 7.853], [3.493, -1.286, 7.853], [10.259, 2.257, 7.853], [7.648, -4.829, 7.853], [2.187, -4.829, 7.853], [5.6, -2.063, 8.957], [12.366, 1.48, 8.957], [6.906, 1.48, 8.957], [4.295, -5.606, 8.957], [11.061, -2.063, 8.957], [9.377, -1.443, 9.723], [3.916, -1.443, 9.723], [10.682, 2.1, 9.723], [8.071, -4.986, 9.723], [2.61, -4.986, 9.723], [8.376, -3.086, 9.87], [2.915, -3.086, 9.87], [9.681, 0.457, 9.87], [4.22, 0.457, 9.87], [13.836, -3.086, 9.87], [7.622, -0.799, 10.415], [2.16, -0.796, 10.396], [11.778, -4.341, 10.41], [6.315, -4.34, 10.409], [13.083, -0.797, 10.4], [6.586, -2.428, 10.512], [1.131, -2.429, 10.494], [7.891, 1.113, 10.513], [5.285, -5.971, 10.501], [12.05, -2.43, 10.5], [4.936, -1.831, 11.344], [11.707, 1.719, 11.338], [6.239, 1.713, 11.339], [3.636, -5.371, 11.343], [10.399, -1.824, 11.336], [7.031, -2.611, 12.447], [1.586, -2.589, 12.411], [8.333, 0.946, 12.443], [5.736, -6.156, 12.429], [12.5, -2.584, 12.421], [5.3, -1.977, 13.343], [12.044, 1.58, 13.323], [6.589, 1.584, 13.338], [3.989, -5.522, 13.331], [10.73, -1.949, 13.325], [5.591, -0.071, 13.396], [0.129, -0.062, 13.408], [9.728, -3.599, 13.379], [4.297, -3.616, 13.411], [11.032, -0.05, 13.39], [9.026, -1.323, 14.144], [3.582, -1.348, 14.161], [10.336, 2.23, 14.121], [7.725, -4.886, 14.16], [2.275, -4.872, 14.124], [7.908, -2.934, 13.972], [2.445, -2.934, 13.917], [9.199, 0.625, 13.973], [3.757, 0.599, 13.942], [13.352, -2.918, 13.939], [6.39, -2.374, 14.826], [13.149, 1.135, 14.78], [7.672, 1.19, 14.812], [5.09, -5.948, 14.805], [11.821, -2.374, 14.782], [13.547, -2.034, 17.36], [12.899, -6.207, 17.23], [17.422, -0.802, 17.299], [16.92, -4.907, 17.395], [21.578, 0.303, 17.122], [20.895, -3.814, 17.152], [15.921, -2.639, 19.139], [15.283, -6.825, 19.0], [19.952, -1.49, 18.876], [19.385, -5.574, 19.058], [11.768, -3.908, 18.85], [23.374, -4.488, 18.806], [14.086, -4.645, 21.711], [10.624, -1.693, 21.711], [18.162, -3.464, 21.711], [14.699, -0.512, 21.711], [22.238, -2.283, 21.711], [18.775, 0.669, 21.711], [13.136, -2.283, 23.324], [12.524, -6.417, 23.324], [17.212, -1.102, 23.324], [16.599, -5.236, 23.324], [21.288, 0.079, 23.324], [20.675, -4.055, 23.324], [15.649, -2.874, 25.722], [15.036, -7.007, 25.722], [19.725, -1.693, 25.722], [19.112, -5.826, 25.722], [11.574, -4.055, 25.722], [23.188, -4.645, 25.722], [14.086, -4.645, 27.335], [10.624, -1.693, 27.335], [18.162, -3.464, 27.335], [14.699, -0.512, 27.335], [22.238, -2.283, 27.335], [18.775, 0.669, 27.335]]}, "run_times": ["search of a film's placings with PET-MAD (126 atoms): 124 s on 16 vCPUs (AMD EPYC).", "r²SCAN+rVV10 relaxation of a slab, 5 runs (36 to 126 atoms): 58 to 418 s each on 16 vCPUs (AMD EPYC).", "r²SCAN+rVV10 levels of a slab (126 atoms): 94 s on 16 vCPUs (AMD EPYC)."]}